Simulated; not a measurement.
{"formula": "SnVO4", "space_group": "Cmmm", "property": "electric field gradients and quadrupole couplings", "method": {"name": "r²SCAN+U (U = 1 eV on V)", "program": "dft", "known_error": "In our tests on 74 crystals, none a known magnet or with a U, 83 quadrupole couplings lay typically 10% from the measured ones, but small ones can be far off, and in four salts with nearly degenerate d orbitals Fe's Mössbauer splittings were mostly 1.6 to 3 times too large."}, "notes": ["The gradients are for atoms at rest. Vzz is the tensor's principal value of largest size. A coupling is the size of eQVzz/h, for the isotope's tabulated quadrupole moment Q (Stone, IAEA, INDC(NDS)-0833, 2021). A site's number counts its element's sites in the structure's order.", "Spin–orbit coupling is left out, which can move the gradients at and beside Sn. In our tests it moved some heavy elements' by next to nothing, and Bi's in Bi₂Se₃ by over half.", "The gradients are those of the magnetic state, whose order, uneven filling of the orbitals or slight distortion can give a site a gradient or an asymmetry that the structure's symmetry forbids. Where it makes a site's atoms differ, the largest is given. An NQR line leaves out the hyperfine field of that order, which would split it.", "The remaining notes are on the crystal's structure and ground state.", "r²SCAN+U can choose the wrong magnetic order, or give one to a crystal that really has none.", "A U can give moments to a compound with one d electron that really has none, as it does the metal SrVO₃, and VO₂, whose ions really pair."], "caution": "Some of these results are doubtful; see the notes after them.", "values": {"sites": {"Sn": {"Vzz_1e21_V_per_m2": 5.61, "asymmetry": 0.67}, "V": {"Vzz_1e21_V_per_m2": 6.46, "asymmetry": 0.46, "Vzz_axis": "along a (towards a neighbouring O)", "isotope": "51V", "quadrupole_coupling_size_MHz": 8.12, "highest_NQR_line_MHz": 1.7}, "O1": {"Vzz_1e21_V_per_m2": -7.55, "asymmetry": 0.03, "isotope": "17O", "quadrupole_coupling_size_MHz": 4.67, "highest_NQR_line_MHz": 1.4}, "O2": {"Vzz_1e21_V_per_m2": -5.2, "asymmetry": 0.83, "isotope": "17O", "quadrupole_coupling_size_MHz": 3.22, "highest_NQR_line_MHz": 0.876}}}, "structure": {"cell": {"a": 6.476, "b": 6.521, "c": 3.107}, "sites": [["Sn", "2a", 0, 0, 0], ["V", "2c", 0.5, 0, 0.5], ["O", "4h", 0.208, 0, 0.5], ["O", "4i", 0, 0.3138, 0]], "relaxed_in": "r²SCAN+U (U = 1 eV on V)", "starting_structure": "a calculated one from the Materials Project"}, "ground_state": {"method": "r²SCAN+U", "program": "dft", "energy_above_hull_meV_per_atom": 24, "magnetic_order": "ferromagnetic"}, "notes_on_the_results": {"notes": ["By Löwdin's projections, V's d orbitals hold 3.08 electrons, and dxy + dx²−y² − (dxz + dyz)/2 − dz² is +0.59, with z along the axis of Vzz. These counts move charge from anions to cations, so they compare only between sites with like neighbours, and to about 0.03 electron. A positive imbalance makes Vzz more positive, but uneven p orbitals, which aren't counted, often outweigh it.", "Where the asymmetry is near 1, Vzz's sign and axis say little.", "The remaining notes are on the crystal's structure and ground state.", "The electrons with a U may settle in several states, and this is the lowest that a search found in this cell."]}, "run_times": {"this_property": ["r²SCAN+U single point with electric field gradients (6 atoms, 576 k-points, spin-polarised): 18 s on 4 vCPUs (AMD EPYC).", "r²SCAN+U single point (6 atoms, 576 k-points, spin-polarised): 22 s on 4 vCPUs (AMD EPYC).", "Together these used 2.7 vCPU-minutes."]}}